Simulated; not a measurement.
{"film": "amorphous Ga₂O₃", "gas": "O₂", "method": "Plane-wave PAW DFT in VASP 6.6.1, at Γ, in fixed periodic cells with one neutral molecule or atom of the gas. The learned potential PET-MAD-S 1.6, with D3, proposed the sites and paths, and chose the optimiser's steps. It knows no spin, so it was shown N₂ in place of O₂. The search can therefore miss places where O₂ takes an electron from the film or reacts with it. Any structure here was then relaxed on r²SCAN+rVV10's own forces, with a cutoff of 400 eV and VASP's standard PAW datasets for most non-metals. Those settings also gave the vibrations, and leave multiple bonds such as N₂'s about 1% too long. Energies are single points at those structures, with more accurate datasets and a cutoff of 600 eV, in r²SCAN+rVV10, rev-vdW-DF2, PBE0-D3(BJ) and r²SCAN. The last lacks long-range dispersion, and any of them may prefer another site or path than the first's. O₂ is held in its triplet. Energies have no zero-point or thermal term, unless they say so.", "cells": "The film is modelled by 6 periodic cells, with no surface, which were chosen from 8 for a low energy and a wide gap. First the learned potential PET-MAD-S 1.6 quenched them from the melt at a median of about 50 K/ps, with springs to keep hot anions from pairing. r²SCAN, in an earlier build of our DFT code, then aged each by keeping whichever of over 100 local disturbances lowered it, and r²SCAN+rVV10 relaxed it to zero stress. This case tried 5 of them, with their atoms relaxed again in VASP.", "check_against_measurements": "This case has no verdict of its own. r²SCAN+rVV10's medians, with zero-point energy, were compared with measurements by marks that were set beforehand. Plain, melt-quenched amorphous SiO₂ passes, against silica glass. For He, Ne, H₂, O₂, Ar and N₂ the barriers to diffusion are off by 0.11 eV (14%) on average, and the permeabilities, at 200 to 1,000 °C, by a factor of 5. With Kr too, the permeabilities' activation energies are off by 0.16 eV (19%). Ar's barriers are too high, and O₂'s and N₂'s too low. SiO₂ of ordinary density that was built by bond switching is too open: its permeabilities are about 30 times too high, and their activation energies just miss their mark of 25%. A looser set of four barriers to diffusion, whose real films may differ from these cells, is off by 44%, and misses its mark of 35%. He's in amorphous ZrSiO₄ is within 1%, and water's is too low by under 10% in SiO₂ and by about a quarter in porous SiCOH, but H₂'s in hydrogenated carbon is six times too high. Against membranes that probably have pores or defects, with no mark, the activation energies of He and H₂ in SiC:H are six to eight times too high, and in the most methylated SiCOH, He's is about 20% too high and CO₂'s a third of the measured one. So a deposited film may pass a gas far more easily than these cells do.", "known_errors": "These are of the barrier to permeation in r²SCAN+rVV10, with percentages of the values' mean size. A case's cells scatter by 0.42 eV (37%) on average, as a standard deviation, so a median of five is itself rough. In cells of 22 films, nearly all of light elements, eight k-points or single points in a second code (our DFT code) each moved it by under 0.01 eV (under 1%) on average. Relaxing at the final settings moved it by 0.02 eV (1%), mostly through one cell that fell by a fifth. In the learned potential, eight copies of the cell with one molecule lowered it by 0.04 eV (3%) on average, and by up to 0.12 eV, in the 20 that converged. A harder search from another seed gave the same value, to 0.03 eV, in 24 of 28 cells, a lower one in two, a higher one in one, and no path in one. ", "film_alone": {"atoms_in_a_cell": {"Ga": 42, "O": 63}, "density_g_per_cm3": 5.38, "median_gap_at_Γ_eV": {"r²SCAN+rVV10": 2.44, "rev-vdW-DF2": 1.9, "PBE0-D3(BJ)": 4.38, "r²SCAN": 2.48}}, "definitions": "A cell's path is the lowest that was found on which the gas can go on without end, in any one direction, through the periodic film. A window is a narrow place between two voids, and a top is a maximum of the energy along a path. The barrier to permeation is the highest top's energy minus the free gas's, and is negative where the whole path lies below that. The barrier to diffusion is that top's energy minus the cell's lowest site's, for a gas that has come to equilibrium among the sites. The gas has to stay whole, with no new covalent bond, though it may bind to a metal's ion, and H₂O, NH₃, HF and H₂ to any cation. Nothing here includes pinholes, cracks, grain boundaries, pores wider than a cell or transport after a reaction, any of which can carry far more in a real film. The potential searched the windows, dropping any hop in which the gas reacts, and it alone shows that a path joins up. DFT converged those of its tops that could be the highest, and their rivals, and then relaxed to both sides of the highest. A ring is a loop of the film's bonds at that top. The gas is followed in straight lines from the top to the minima on both sides, and may cross the smallest ring well before or after the top, which counts only if that ring is still whole. A larger ring is also named if one was found around the gas at the top. A top's lowest vibration is taken for the one along the path, and is left out. The gas's vibrations are harmonic, with the film held. One whose force constant is negative or under 0.05 eV/Å² is listed as soft, and is raised to that wherever it's used. The film's strain energy is that of its atoms as they stand, with the gas taken away, minus the relaxed film's. Two of the film's atoms count as bonded up to 0.33 Å beyond their covalent radii's sum, but not a metal to a metal, Si or Ge, nor two cations that only share an edge. A bond is listed as broken or made only if their distance also changes by more than 0.5 Å.", "cells_with_a_value": 5, "doubts": ["Some of these results are doubtful; see the notes after them."], "median_barrier_to_permeation_eV": {"r²SCAN+rVV10": 3.04, "rev-vdW-DF2": 3.29, "PBE0-D3(BJ)": 3.66, "r²SCAN": 3.41}, "methods_with_dispersion_agree_on_that": {"on_the_sign": true, "spread_eV": 0.62, "as_a_percent_of_r²SCAN+rVV10's": 20}, "median_barrier_to_diffusion_eV": {"r²SCAN+rVV10": 2.5, "rev-vdW-DF2": 2.41, "PBE0-D3(BJ)": 2.83, "r²SCAN": 2.52}, "r²SCAN+rVV10's_medians_with_the_gas's_zero-point_energy_eV": {"permeation": 3.09, "diffusion": 2.5}, "rough_permeability": {"about": "By transition-state theory at each cell's highest top alone: (kT/h) × (q_top/q_gas) × exp(−E/kT) × L²/(3V) ÷ RT. E is the barrier to permeation with no zero-point energy, L the path's repeat and V the cell's volume. q_top is the partition function of the gas's vibrations there, less the lowest, and q_gas the free ideal gas's in a unit volume, both from the bottoms of their wells. Every method takes r²SCAN+rVV10's vibrations. For a dilute gas, the flux through a film is this times the difference in pressure, divided by the thickness. It leaves out other paths and tops, tunnelling, the film's own motion and any change in the film on heating. It's therefore uncertain by a power of ten at best, and by many where the barrier is high, the film is cold or the cells differ.", "median_log10_of_mol_per_m_s_Pa": {"25 °C": {"r²SCAN+rVV10": -68.0, "rev-vdW-DF2": -72.1, "PBE0-D3(BJ)": -78.5, "r²SCAN": -74.4}, "200 °C": {"r²SCAN+rVV10": -48.8, "rev-vdW-DF2": -51.3, "PBE0-D3(BJ)": -55.4, "r²SCAN": -52.8}, "400 °C": {"r²SCAN+rVV10": -39.0, "rev-vdW-DF2": -40.7, "PBE0-D3(BJ)": -43.6, "r²SCAN": -41.8}}, "r²SCAN+rVV10's_in_each_cell": {"25 °C": [-75.2, -68.0, -66.0, -78.1, -66.6], "200 °C": [-53.1, -48.8, -47.4, -55.1, -47.7], "400 °C": [-41.9, -39.0, -37.9, -43.4, -38.0]}}, "by_cell": {"cell 1": {"search": "The potential tried 72 windows and relaxed 137 hops among 74 sites, in 74,361 force calls. The path repeats after 14.4 Å. DFT was run at 3 of its 17 tops, and at 4 of rival paths. It found a dip beside the highest, and so searched on beyond that.", "highest_top": {"energy_above_the_free_gas_eV": {"r²SCAN+rVV10": 3.49, "rev-vdW-DF2": 3.52, "PBE0-D3(BJ)": 3.98, "r²SCAN": 3.84}, "r²SCAN+rVV10": {"it_is": "a converged saddle", "zero-point_energy_above_the_free_gas's_eV": 0.05, "gas's_wavenumbers_per_cm": [200, 230, 300, 410, 1270], "gas's_bonds_Å": [1.276], "nearest_contacts_Å": "O···Ga 2.16, O···O 2.21, O···O 2.43, O···Ga 2.51, O···Ga 2.57, O···O 2.59", "gas's_Bader_charge": -0.41, "gas's_share_of_its_free_spin": 0.77, "from_its_centre_to_the_untouched_film's_nearest_atom_Å": 1.44, "film's_largest_move_Å": "Ga 1.56", "film's_strain_energy_eV": 2.8, "film's_bonds_changed": {"broken": {"Ga–O": 7}, "made": {"Ga–O": 3}}, "gas's_atoms_from_its_centre_Å": "O -0.35 -0.52 0.12; O 0.35 0.52 -0.12", "film's_atoms_within_4_Å_of_that_centre": "O -0.35 -1.14 -1.99; Ga 0.59 0.55 -2.28; O 1.05 -0.82 2.08; O -0.78 1.38 2.11; O -2.49 0.93 -0.20; Ga 1.00 -2.19 -1.17; Ga 1.01 0.98 2.36; Ga -1.55 -0.35 2.40; Ga -1.72 2.53 0.30; O -0.98 1.64 -2.43; O 2.16 -0.80 -2.12; O 1.78 1.94 -1.75; Ga 2.69 -1.08 1.38; O -0.11 3.21 -0.05; O 2.03 2.16 1.40; Ga -2.48 0.44 -2.10; O 2.32 -2.38 0.14; O -2.14 -1.90 1.77; O -0.17 -3.41 -0.42; Ga 1.77 3.00 -0.25; O 3.59 0.23 0.35; Ga -1.51 -3.24 0.86"}}, "barrier_to_diffusion_eV": {"r²SCAN+rVV10": 3.55, "rev-vdW-DF2": 3.38, "PBE0-D3(BJ)": 3.8, "r²SCAN": 3.56}, "the_step_across_that_top_in_r²SCAN+rVV10": {"gas's_move_Å": 0.2, "film's_largest_move_Å": 1.3, "top_above_the_minima_on_its_two_sides,_at_the_relaxations'_settings_eV": [0.22, 0.74]}}, "cell 2": {"search": "The potential tried 71 windows and relaxed 110 hops among 85 sites, in 68,153 force calls. The path repeats after 10.7 Å. DFT was run at 4 of its 8 tops, and at 2 of rival paths.", "highest_top": {"energy_above_the_free_gas_eV": {"r²SCAN+rVV10": 3.04, "rev-vdW-DF2": 3.09, "PBE0-D3(BJ)": 3.66, "r²SCAN": 3.41}, "r²SCAN+rVV10": {"it_is": "a converged saddle", "zero-point_energy_above_the_free_gas's_eV": 0.05, "gas's_wavenumbers_per_cm": [260, 290, 320, 340, 1300], "gas's_bonds_Å": [1.273], "nearest_contacts_Å": "O···Ga 2.17, O···O 2.17, O···Ga 2.44, O···O 2.47, O···O 2.52, O···O 2.56", "gas's_Bader_charge": -0.35, "gas's_share_of_its_free_spin": 0.81, "from_its_centre_to_the_untouched_film's_nearest_atom_Å": 1.44, "film's_largest_move_Å": "Ga 1.21", "film's_strain_energy_eV": 1.88, "film's_bonds_changed": {"broken": {"Ga–O": 3}, "made": {"Ga–O": 4}}, "gas's_atoms_from_its_centre_Å": "O -0.23 0.44 -0.39; O 0.23 -0.44 0.39", "film's_atoms_within_4_Å_of_that_centre": "O -1.33 -1.82 -0.23; Ga -1.29 0.98 1.75; O 1.18 -0.96 -1.85; O 0.36 1.88 1.60; Ga 1.03 0.89 -2.09; Ga 1.91 1.74 0.70; Ga -0.23 -2.19 -1.64; O 2.79 0.24 0.13; O -1.25 -0.68 2.50; O -2.41 1.57 0.34; O 1.53 2.32 -1.03; Ga -1.70 -2.24 1.51; Ga 2.85 -1.37 -0.92; O -0.53 1.24 -3.11; O 2.27 -2.84 0.05; O 2.53 -1.28 2.53; Ga -3.67 0.92 -0.97; O -1.32 -2.03 -3.10"}}, "barrier_to_diffusion_eV": {"r²SCAN+rVV10": 2.5, "rev-vdW-DF2": 2.3, "PBE0-D3(BJ)": 2.83, "r²SCAN": 2.52}, "the_step_across_that_top_in_r²SCAN+rVV10": {"gas's_move_Å": 3.1, "film's_largest_move_Å": 1.1, "smallest_ring_found_that_the_gas_passes_through": "Ga₅O₅", "top_above_the_minima_on_its_two_sides,_at_the_relaxations'_settings_eV": [0.22, 1.47]}}, "cell 3": {"search": "The potential tried 70 windows and relaxed 131 hops among 71 sites, in 75,739 force calls. The path repeats after 10.8 Å. DFT was run at 1 of its 7 tops, and at 3 of rival paths. It found a dip beside the highest, and so searched on beyond that.", "highest_top": {"energy_above_the_free_gas_eV": {"r²SCAN+rVV10": 2.92, "rev-vdW-DF2": 3.29, "PBE0-D3(BJ)": 3.3, "r²SCAN": 3.24}, "r²SCAN+rVV10": {"it_is": "a converged saddle", "zero-point_energy_above_the_free_gas's_eV": 0.05, "gas's_wavenumbers_per_cm": [220, 240, 320, 320, 1410], "gas's_bonds_Å": [1.246], "nearest_contacts_Å": "O···Ga 2.28, O···O 2.45, O···O 2.45, O···Ga 2.46, O···Ga 2.46, O···O 2.49", "gas's_Bader_charge": -0.24, "gas's_share_of_its_free_spin": 0.87, "from_its_centre_to_the_untouched_film's_nearest_atom_Å": 1.66, "film's_largest_move_Å": "O 1.38", "film's_strain_energy_eV": 1.49, "film's_bonds_changed": {"broken": {"Ga–O": 5}, "made": {"Ga–O": 4}}, "gas's_atoms_from_its_centre_Å": "O -0.37 -0.45 0.21; O 0.37 0.45 -0.21", "film's_atoms_within_4_Å_of_that_centre": "O 1.93 -1.11 0.87; Ga 0.47 -1.45 -1.88; O -0.18 0.92 2.23; O -1.11 -0.49 -2.18; O -2.07 1.44 -0.03; Ga 1.63 0.39 1.91; Ga -2.45 -0.42 -0.74; O 0.09 -2.77 -0.57; O 2.10 -0.59 -1.80; Ga -1.99 0.98 1.77; Ga -0.93 2.89 -0.28; O -2.75 -0.61 1.25; O 0.94 3.02 -0.53; Ga 1.53 -3.11 0.68; Ga 3.38 -1.10 -0.42; O -2.84 -2.31 -0.87; O 3.45 0.84 1.48; O -0.81 3.55 1.45; O 1.78 2.69 2.35"}}, "barrier_to_diffusion_eV": {"r²SCAN+rVV10": 2.36, "rev-vdW-DF2": 2.41, "PBE0-D3(BJ)": 2.4, "r²SCAN": 2.32}, "the_step_across_that_top_in_r²SCAN+rVV10": {"gas's_move_Å": 2.3, "film's_largest_move_Å": 1.1, "smallest_ring_found_that_the_gas_passes_through": "Ga₅O₅"}}, "cell 4": {"search": "The potential tried 70 windows and relaxed 156 hops among 97 sites, in 73,779 force calls. The path repeats after 10.6 Å. DFT was run at 4 of its 16 tops, and at 0 of rival paths. It found a dip beside the highest, and so searched on beyond that.", "highest_top": {"energy_above_the_free_gas_eV": {"r²SCAN+rVV10": 3.63, "rev-vdW-DF2": 3.7, "PBE0-D3(BJ)": 4.18, "r²SCAN": 4.01}, "r²SCAN+rVV10": {"it_is": "a converged saddle", "zero-point_energy_above_the_free_gas's_eV": 0.06, "gas's_wavenumbers_per_cm": [220, 280, 310, 370, 1440], "gas's_bonds_Å": [1.24], "nearest_contacts_Å": "O···Ga 2.14, O···O 2.34, O···O 2.36, O···O 2.43, O···O 2.51, O···O 2.62", "gas's_Bader_charge": -0.21, "gas's_share_of_its_free_spin": 0.87, "from_its_centre_to_the_untouched_film's_nearest_atom_Å": 2.0, "film's_largest_move_Å": "O 1.57", "film's_strain_energy_eV": 2.68, "film's_bonds_changed": {"broken": {"Ga–O": 4}, "made": {"Ga–O": 4}}, "gas's_atoms_from_its_centre_Å": "O -0.03 0.62 0.01; O 0.03 -0.62 -0.01", "film's_atoms_within_4_Å_of_that_centre": "O 1.83 0.36 -1.41; Ga -1.01 -1.43 1.67; O -1.59 0.52 1.76; O -1.97 0.34 -1.41; O 0.55 -0.71 2.55; O 1.73 1.57 1.53; Ga -0.01 1.11 2.65; Ga 2.32 1.80 -0.29; Ga -0.95 -0.45 -2.81; Ga -1.97 2.15 -1.01; O -0.96 -2.17 -2.00; O 1.74 -2.54 -0.93; O -2.55 -2.08 0.37; O -0.37 -3.14 1.06; Ga 2.76 -1.16 -1.54; Ga 1.26 1.07 -3.08; Ga -3.36 -0.77 -0.70; O -0.68 3.37 -1.41; O -0.55 1.49 -3.39; O 0.73 -0.75 -3.65; O 1.86 2.62 -2.03; Ga 2.33 -1.27 2.84; O -0.13 2.97 2.61"}}, "barrier_to_diffusion_eV": {"r²SCAN+rVV10": 3.06, "rev-vdW-DF2": 2.91, "PBE0-D3(BJ)": 3.29, "r²SCAN": 3.08}, "the_step_across_that_top_in_r²SCAN+rVV10": {"gas's_move_Å": 0.3, "film's_largest_move_Å": 1.5, "top_above_the_minima_on_its_two_sides,_at_the_relaxations'_settings_eV": [1.71, 0.05]}}, "cell 5": {"search": "The potential tried 71 windows and relaxed 56 hops among 46 sites, in 39,795 force calls. The path repeats after 10.9 Å. DFT was run at 4 of its 8 tops, and at 0 of rival paths.", "highest_top": {"energy_above_the_free_gas_eV": {"r²SCAN+rVV10": 2.98, "rev-vdW-DF2": 3.16, "PBE0-D3(BJ)": 3.39, "r²SCAN": 3.34}, "r²SCAN+rVV10": {"it_is": "a converged saddle", "zero-point_energy_above_the_free_gas's_eV": 0.05, "gas's_wavenumbers_per_cm": [130, 190, 290, 320, 1470], "gas's_bonds_Å": [1.243], "nearest_contacts_Å": "O···O 2.32, O···O 2.33, O···Ga 2.39, O···O 2.46, O···O 2.53, O···Ga 2.56", "gas's_Bader_charge": -0.18, "gas's_share_of_its_free_spin": 0.91, "from_its_centre_to_the_untouched_film's_nearest_atom_Å": 1.56, "film's_largest_move_Å": "O 1.08", "film's_strain_energy_eV": 1.79, "film's_bonds_changed": {"broken": {"Ga–O": 2}, "made": {"Ga–O": 4}}, "gas's_atoms_from_its_centre_Å": "O -0.33 -0.36 0.38; O 0.33 0.36 -0.38", "film's_atoms_within_4_Å_of_that_centre": "O -1.29 1.42 1.51; Ga 0.58 -2.25 -0.76; O -0.98 -1.74 -1.55; Ga -2.37 1.14 -0.02; O 2.00 1.66 0.57; O 1.80 -1.87 0.64; O -1.79 1.11 -1.78; Ga -0.97 -0.34 -2.66; Ga 0.84 1.51 2.27; O 0.89 -0.32 2.78; O 0.77 0.34 -2.88; O -0.52 -2.60 1.64; O 1.79 -2.07 -2.18; Ga 1.16 -2.34 2.38; Ga 1.75 3.11 -0.58; O -2.22 3.09 -0.22; Ga -1.35 2.94 -2.03; O 0.56 3.36 1.82; Ga 3.75 1.02 0.38; Ga -1.29 3.42 1.39"}}, "barrier_to_diffusion_eV": {"r²SCAN+rVV10": 2.41, "rev-vdW-DF2": 2.23, "PBE0-D3(BJ)": 2.6, "r²SCAN": 2.43}, "the_step_across_that_top_in_r²SCAN+rVV10": {"gas's_move_Å": 3.2, "film's_largest_move_Å": 0.9, "smallest_ring_found_that_the_gas_passes_through": "Ga₆O₆", "top_above_the_minima_on_its_two_sides,_at_the_relaxations'_settings_eV": [0.68, 0.74]}}}, "notes_on_the_results": {"doubts": ["Across cell 1's highest top the gas's centre moves only 0.2 Å, so there it only turns or shifts, and a lower path may avoid that.", "At cell 1's highest top, the gas has taken 0.4 of an electron, so it's partly an ion, which semilocal functionals tend to favour.", "At cell 1's highest top, some of the gas's spin has passed to the film.", "In r²SCAN+rVV10 the gas stops in a dip beside cell 1's highest top, and the top beyond that dip wasn't found, so the value is only a lower bound for that path.", "The search in cell 1 stopped at its limit, so a lower path is more likely to have been missed there.", "At cell 2's highest top, the gas has taken 0.3 of an electron, so it's partly an ion, which semilocal functionals tend to favour.", "The search in cell 3 stopped at its limit, so a lower path is more likely to have been missed there.", "Across cell 4's highest top the gas's centre moves only 0.3 Å, so there it only turns or shifts, and a lower path may avoid that.", "The search in cell 4 stopped at its limit, so a lower path is more likely to have been missed there."]}, "run_times": ["r²SCAN+rVV10 relaxation and vibrations of the free gas, in VASP (2 atoms): 442 s on 16 vCPUs (AMD EPYC).", "single points in r²SCAN+rVV10, then rev-vdW-DF2, then r²SCAN, then PBE0-D3(BJ), in VASP, 16 runs (2 to 107 atoms): 340 to 8,531 s each on 16 vCPUs (AMD EPYC, Intel Xeon).", "r²SCAN+rVV10 relaxation of the film alone, in VASP, 14 runs (105 atoms): 362 to 3,496 s each on 16 vCPUs (AMD EPYC, Intel Xeon).", "the search for sites and paths with the learned potential PET-MAD-S 1.6, 5 runs (107 atoms): 5,036 to 10,012 s each on 16 vCPUs (AMD EPYC, Intel Xeon).", "r²SCAN+rVV10 relaxation of the gas at a site, in VASP, 10 runs (107 atoms): 729 to 1,531 s each on 16 vCPUs (AMD EPYC, Intel Xeon).", "r²SCAN+rVV10 search for the saddle at a top, in VASP, 28 runs (107 atoms): 1,393 to 20,398 s each on 16 vCPUs (AMD EPYC, Intel Xeon).", "r²SCAN+rVV10 relaxations from both sides of the highest top, in VASP, 5 runs (107 atoms): 3,338 to 21,661 s each on 16 vCPUs (AMD EPYC, Intel Xeon).", "single points in r²SCAN+rVV10, in VASP, 10 runs (105 atoms): 380 to 1,582 s each on 16 vCPUs (AMD EPYC, Intel Xeon).", "r²SCAN+rVV10 vibrations of the gas in the held film, in VASP, 10 runs (107 atoms): 2,350 to 3,493 s each on 16 vCPUs (AMD EPYC, Intel Xeon)."]}